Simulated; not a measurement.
{"formula": "Cd3ZnSe4", "space_group": "P-43m", "property": "point defect", "of": {"defect": "Dy on Cd's site"}, "method": {"name": "HSE06 supercell at one k-point, with the atoms held where r²SCAN+rVV10 left them after a search in PBEsol, and corrected for its size, with the 4f electrons of Dy held in the core, as many as Dy³⁺ has", "program": "VASP 6.6.1, with our DFT code for the band gap and the permittivities, and pydefect 0.10.1 for the correction", "known_error": "This sort of defect wasn't checked systematically, but donors' levels deeper than 0.1 eV were 0.3 eV from measured ones on average, and anion vacancies' 0.5 eV; any level at which the 4f shell of Dy gains or loses an electron is missing, and so is any charge that needs one."}, "notes": ["Charges from +1 to −1 were calculated, in a supercell of 48 atoms whose images lie 10.4 Å apart. There, at one mean-value k-point, away from Γ, VASP relaxed nine defect structures with PBEsol, and then, with r²SCAN+rVV10, the best at each charge that the defect held. A relaxation stops, often at its first step in the second functional, once it is predicted to gain under 4 meV more in the first or 8 meV in the second, and that gain is counted. One that runs out of steps may have up to 50 meV left. The size correction (after Kumagai and Oba) uses a static permittivity of 9.8.", "The 4f electrons of Dy are held in the core, so any band edge, level or trapping that they would bring is left out.", "Only the nearest neighbours are listed, so longer bonds may be left out.", "A shallow level's depth isn't the hybrid's own, since the model takes its mass and permittivity from the study in r²SCAN.", "The remaining notes are on the crystal's structure and ground state.", "The gap in r²SCAN+rVV10 is typically 20 to 30% too narrow, by our tests."], "values": {"host_band_gap_eV": 1.7, "stable_charges": [1, 0], "transition_levels": [{"charges": "+1/0", "above_valence_band_eV": 1.68, "below_conduction_band_eV": 0.02, "kind": "shallow donor"}]}, "structure": {"cell": {"a": 5.984}, "sites": [["Cd", "3c", 0, 0.5, 0.5], ["Zn", "1a", 0, 0, 0], ["Se", "4e", 0.2376, 0.2376, 0.2376]], "relaxed_in": "r²SCAN+rVV10", "starting_structure": "a calculated one from the Materials Project"}, "ground_state": {"method": "r²SCAN+rVV10", "program": "our DFT code", "energy_above_hull_meV_per_atom": 9, "magnetic_order": "none"}, "notes_on_the_results": {"notes": ["VASP then ran HSE06 on two of the defect's structures and on the perfect cell, with the atoms held. Those are the states that were stable in r²SCAN or might become so, and the hybrid hasn't tested any other charge. The valence-band top is the perfect cell's highest level, moved by r²SCAN's step from its k-point to the true top, and the gap of 1.7 eV is HSE06's by our DFT code.", "As the Fermi level rises through the gap, the defect's charge goes from +1 to 0. (+1/0) is shallow: no deeper state of its electron was found, and a hydrogen-like model with a calculated band mass of 0.12 free-electron masses binds it by roughly 0.016 eV. No negative state was found to be stable in the gap.", "Counting from the valence-band top, the study from r²SCAN+rVV10's energies, in the same gap, has (+1/0) shallow, about 0.016 eV from the conduction-band bottom by a hydrogen-like model.", "At a charge of +1, it has 4 Se at 2.71 Å, where Cd had 4 Se at 2.64 Å."]}, "run_times": {"this_property": ["Our DFT code, r²SCAN single point, 2 runs (8 atoms): 8 s (54 k-points) and 8 s (256 k-points) on 4 vCPUs (AMD EPYC).", "Our DFT code, r²SCAN single point with band energies, 3 runs (8 atoms): from 5 s (5×5×5 k-mesh, bands at 4 k-points) to 9 s (54 k-points, bands at 19 k-points) on 4 vCPUs (AMD EPYC), summing to 21 s.", "Our DFT code, HSE06 single point (8 atoms, 5×5×5 k-mesh): 32 s on 16 vCPUs (AMD EPYC).", "Our DFT code, r²SCAN DFPT Γ-point phonons, permittivity and Born charges with their ground state (8 atoms, 108 k-points, 500-point k-mesh for the density and further k-points of its own for the field's response): 44 s on 16 vCPUs (AMD EPYC).", "pydefect, finite-size charge corrections, 9 runs: 2 to 3 s each on 4 vCPUs, summing to 20 s.", "Its runs, timed or not, include those on the perfect crystal, and the semilocal search for the defect's structures."]}}